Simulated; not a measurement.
{"formula": "Cu3N", "space_group": "Pm-3m", "property": "each d shell's own U and V, and the gap and moments with them", "method": {"name": "linear response for U and V, starting from the crystal as relaxed in r²SCAN", "program": "dft", "settings": {"element": "Cu"}, "run_in": "PBEsol+U+V", "as_run": ["No linear response was run, so there is no U. In the DFT code, in PBEsol with a first guess of U, every d orbital of Cu is at least 89% filled. Our scripts count that as a full shell, which gets no U."], "in_general": "U, the repulsion within a d shell, and V, that with the ligands' p shells, come from their occupations' response to shifted levels, self-consistently in PBEsol, on the ground state's structure and magnetic order. A U belongs to its functional and orbitals, here the 2+ ions'. Gaps missed measured ones by 0.7 eV on average. A 3d oxide's valence top can be falsely O p, as in LiCoO₂. The DFT code calculates the states, their responses and each U and V. Our own scripts take means, gaps and orbitals' shares from its outputs, and the middle of any V that it gives only as a range."}, "values": {"mean_U_by_linear_response_in_eV": null, "mean_V_to_the_ligands_by_linear_response_in_eV": null, "band_gap_by_PBEsol+U+V_in_eV": null, "largest_moment_of_an_atom_by_PBEsol+U+V_in_μB": null, "d_share_of_the_valence-band_top_by_PBEsol+U+V_in_%": null}, "structure": {"cell": {"a": 3.788}, "sites": [["Cu", "3c", 0, 0.5, 0.5], ["N", "1b", 0.5, 0.5, 0.5]], "relaxed_in": "r²SCAN", "starting_structure": "a measured one from the Crystallography Open Database"}, "notes_on_the_results": {"notes": ["No linear response was run, so there is no U. In the DFT code, in PBEsol with a first guess of U, every d orbital of Cu is at least 89% filled. Our scripts count that as a full shell, which gets no U."]}, "run_times": {"this_calculation": ["PBEsol+U+V ground state (4 atoms, 3×3×3 k-mesh): 1 s on 4 vCPUs (AMD EPYC)."]}}